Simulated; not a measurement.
{"subject": "a clean grain boundary", "material": "HfO2 (monoclinic)", "boundary": "(101) twin boundary", "method": "Plane-wave PAW DFT in our DFT code, at 0 K, without vibrations or spin–orbit coupling. The cell is a periodic bicrystal of 120 atoms, with two equivalent boundaries about 17 Å apart. r²SCAN relaxed its atoms (to 0.01 eV/Å, from a shaken start in place of the program's test for saddles) and its third vector, with the other two held at r²SCAN's bulk lattice. The boundary's energy is the bicrystal's excess over the perfect crystal, on the same k-points in the plane. The work of separation is the energy to part one boundary into two faces in 2 times its repeat, so it has no plastic work and no larger reconstruction. The faces are as the cut leaves them, and may keep part of the boundary. r²SCAN relaxed the faces on a coarser mesh, and their energy is on one as fine as the bicrystal's. The values in HSE06 and PBEsol are single points on r²SCAN's structures, scaled evenly to each method's own bulk volume. The bicrystal's mesh has 12 k-points (8 in HSE06), a Gaussian smearing of 0.01 eV is extrapolated to none, and the smooth cutoff's middle is 540 eV in r²SCAN, 510 eV in HSE06 and 510 eV in PBEsol. The search for lower electronic states was on for these energies.", "search": "Potentials only proposed the structures. 1,187 trials, many with annealing, varied the grains' slide and the boundary's number of atoms, in repeats of up to 3 coincidence cells, at the crystal's own composition. Most ran on the learned potential NEP89, and the learned potential PET-MAD ranked the best. The first two searches, which were independent, ended on the same energy. r²SCAN relaxed 4 candidates, and this is the lowest that ended soundly, or the simplest within 0.003 J/m² plus 0.7% of it. The cut is the weakest that the potential found among 117 flat and wavy ones, with the two weakest compared in r²SCAN.", "lab_check": "Too few measurements could be compared to pass or fail our energies of oxides' boundaries. The mean error of r²SCAN was 0.83 J/m² for 2 loosely measured polycrystals, MgO and Al₂O₃ (45% of their size). Two or three ordered boundaries stood for each.", "our_tests": "These are of samples from all our crystals. Of 62 boundaries searched again, about three times as long and from other seeds, 4 fell by 3 to 5% in energy and no other by over 1%. In 30, grains 1.7 times as thick changed the energy by 1.3% on average (at most 6.5%), and the excess volume by 0.03 Å (10% of its mean). Relaxing 13 again, with no symmetry and the program's own tolerances and test for saddles, left 12 within 0.5%, while one grain of the other transformed. On six, VASP's r²SCAN was within 3% of our DFT code's in the work of separation, and in the energy within 4%, or 0.003 J/m² for a twin of 0.02.", "doubts": ["Its work of separation is an upper bound, as a larger repeat or a further search may find a weaker cut."], "geometry": {"relation": "The upper grain is the lower one turned by 180° about the boundary's normal.", "disorientation_deg": 180, "lower_grain's_directions": {"x": "[010]", "y": "[-101]"}, "r²SCAN_lattice_constants_A": [5.113, 5.182, 5.295], "r²SCAN_beta_deg": 99.5, "space_group": "P2₁/c", "in_series": ["twins by 180° about the boundary's normal"]}, "boundary_energy_J_m2": {"r²SCAN": 0.624, "HSE06": 0.604, "PBEsol": 0.603}, "work_of_separation_J_m2": {"r²SCAN": 2.92, "HSE06": 2.68, "PBEsol": 2.74}, "agreement": "The methods agree on the sign of the boundary's energy, and span 3% of r²SCAN's value. The methods agree on the sign of the work of separation, and span 8% of r²SCAN's value.", "r²SCAN_plain_faces": {"about": "r²SCAN relaxed the perfect crystal's slab, 14 Å thick or more and in its smallest repeat, at the flat cut on this plane that the potential found weakest. Where the grains' planes differ, it's the mean of their two slabs. Those faces may be polar, and then lie far above the reconstructed ones that a real crystal would have. The work to those faces is the work of that cleaving less the boundary's energy.", "work_of_cleaving_the_perfect_crystal_J_m2": 3.64, "work_of_separation_to_those_faces_J_m2": 3.01}, "r²SCAN_form": {"about": "A bond joins unlike atoms within 2.81 Å, so any between like atoms go uncounted. An atom is disturbed if its nearest shells, of twelve or more atoms, lie, as a root mean square, over a tenth of the shortest bond from their places in either grain. A hole's radius is the distance from its middle to the nearest nucleus. Counts are for one boundary.", "excess_volume_A3_per_A2": 0.1, "repeat_in_coincidence_cells": 1, "repeat's_area_A2": 41.2, "the_boundary's_plane_is": "a glide plane", "disturbed_atoms_per_nm2": 58.3, "net_bonds_missing_per_nm2": 0.0, "bonds_cut_in_separation_per_nm2": 19.4, "shortest_distances_A": {"bicrystal": {"Hf–Hf": 3.29, "Hf–O": 2.02, "O–O": 2.47}, "bulk": {"Hf–Hf": 3.31, "Hf–O": 2.04, "O–O": 2.53}}, "roomiest_hole's_radius_A": {"bicrystal": 2.08, "bulk": 2.03}}, "r²SCAN_sites": {"about": "The 12 most disturbed of the boundary's unlike sites, and then the bulk's. The bulk's charges and moments are each element's mean.", "columns": ["element", "height_over_the_boundary_A", "in_each_repeat", "bonds", "shortest_bond_A", "mean_bond_A", "voronoi_volume_A3", "bader_charge_e"], "rows": [["O", 0.31, 2, 3, 2.05, 2.08, 12.9, -1.35], ["O", 0.19, 2, 4, 2.18, 2.25, 12.8, -1.39], ["O", 1.5, 2, 3, 2.02, 2.06, 12.5, -1.33], ["O", 1.57, 2, 4, 2.1, 2.15, 11.3, -1.38], ["O", 1.91, 2, 3, 2.05, 2.08, 13.8, -1.34], ["Hf", 0.13, 2, 7, 2.05, 2.18, 9.7, 2.73], ["Hf", 1.74, 2, 7, 2.06, 2.15, 9.2, 2.74], ["Hf", 1.63, 2, 7, 2.02, 2.15, 9.5, 2.72], ["O", 1.83, 2, 4, 2.12, 2.25, 13.4, -1.4], ["O", 3.13, 2, 3, 2.04, 2.08, 13.3, -1.34], ["O", 3.16, 2, 4, 2.16, 2.2, 12.2, -1.39], ["O", 3.68, 2, 3, 2.05, 2.09, 13.4, -1.34], ["Hf", "bulk", null, 7, 2.04, 2.15, 9.2, 2.73], ["O", "bulk", null, 4, 2.14, 2.2, 12.2, -1.36], ["O", "bulk", null, 3, 2.04, 2.08, 13.2, -1.36]]}, "band_edges_eV": {"about": "The bicrystal's levels are of its sampled k-points alone, which can miss their extremes by tenths of an eV, and a level within about 0.05 eV of an edge can't be told from it. The grains' edges are the perfect crystal's, aligned by the potentials at the atoms in their middles, and where the grains differ, the edge nearer to midgap is taken, and their offset alone narrows the cell's gap. A level beyond its edge, or a gap wider than the crystal's, comes from that sampling or the thin grains, and means only that no level was found in the gap there.", "r²SCAN": {"gap": 4.77, "the_perfect_crystal's_gap": 4.59, "highest_filled_level_over_the_valence_edge": -0.02, "lowest_empty_level_over_the_conduction_edge": 0.15}, "HSE06": {"gap": 5.87, "the_perfect_crystal's_gap": 5.68, "highest_filled_level_over_the_valence_edge": -0.03, "lowest_empty_level_over_the_conduction_edge": 0.17}, "PBEsol": {"gap": 4.19, "the_perfect_crystal's_gap": 3.97, "highest_filled_level_over_the_valence_edge": -0.03, "lowest_empty_level_over_the_conduction_edge": 0.19}}, "r²SCAN_other_forms": [{"repeat_in_coincidence_cells": 1, "boundary_energy_J_m2": 0.643, "excess_volume_A3_per_A2": 0.14}, {"repeat_in_coincidence_cells": 3, "boundary_energy_J_m2": 0.646, "excess_volume_A3_per_A2": 0.11}], "r²SCAN_structure": {"about": "The relaxed bicrystal, in Cartesian Å. One boundary lies at z = 16.91, and the other at about 0.", "cell": [[5.182, 0.0, 0.0], [0.0, 7.943, 0.0], [0.0, 0.0, 33.82]], "atoms": ["Hf 2.46 0.02 0.13", "O 1.34 5.99 0.19", "O 4.13 1.20 0.31", "O 3.58 6.89 1.50", "O 1.24 3.82 1.57", "Hf 4.98 5.44 1.63", "Hf 0.19 2.00 1.74", "O 3.80 3.70 1.83", "O 1.56 0.47 1.91", "O 4.18 1.01 3.13", "O 1.27 5.87 3.16", "Hf 2.81 7.47 3.36", "Hf 2.38 4.04 3.45", "O 3.92 5.66 3.66", "O 0.96 2.58 3.68", "O 3.53 3.02 4.81", "O 1.32 7.91 4.83", "Hf 4.96 1.59 5.03", "Hf 0.22 6.09 5.14", "O 3.84 7.71 5.33", "O 1.68 4.70 5.36", "O 4.28 5.03 6.50", "O 1.26 2.02 6.52", "Hf 2.81 3.64 6.72", "Hf 2.37 0.20 6.82", "O 3.92 1.82 7.01", "O 0.89 6.77 7.05", "O 3.48 7.07 8.17", "O 1.33 4.08 8.20", "Hf 4.96 5.69 8.41", "Hf 0.22 2.25 8.50", "O 3.85 3.86 8.71", "O 1.70 0.87 8.74", "O 4.29 1.18 9.86", "O 1.26 6.13 9.90", "Hf 2.81 7.74 10.09", "Hf 2.37 4.31 10.19", "O 3.92 5.92 10.39", "O 0.90 2.91 10.41", "O 3.50 3.25 11.55", "O 1.34 0.24 11.58", "Hf 4.97 1.85 11.77", "Hf 0.22 6.36 11.88", "O 3.87 0.03 12.08", "O 1.65 4.92 12.10", "O 4.22 5.36 13.23", "O 1.26 2.29 13.25", "Hf 2.80 3.91 13.46", "Hf 2.37 0.48 13.55", "O 3.91 2.07 13.75", "O 1.00 6.93 13.78", "O 3.62 7.48 15.00", "O 1.38 4.24 15.08", "Hf 4.99 5.94 15.17", "Hf 0.20 2.50 15.28", "O 3.94 4.12 15.34", "O 1.60 1.06 15.41", "O 1.05 6.75 16.60", "O 3.84 1.95 16.72", "Hf 2.72 7.93 16.78", "Hf 2.72 3.95 17.04", "O 3.84 5.92 17.10", "O 1.05 2.78 17.22", "O 1.60 5.03 18.41", "O 3.94 0.15 18.48", "Hf 0.20 6.47 18.54", "Hf 4.99 1.97 18.65", "O 1.38 0.27 18.74", "O 3.62 3.51 18.82", "O 1.00 2.96 20.04", "O 3.91 6.05 20.07", "Hf 2.37 4.45 20.27", "Hf 2.80 7.88 20.36", "O 1.26 6.26 20.57", "O 4.22 1.39 20.59", "O 1.65 0.95 21.72", "O 3.87 4.00 21.74", "Hf 0.22 2.39 21.94", "Hf 4.97 5.83 22.05", "O 1.34 4.21 22.24", "O 3.50 7.22 22.27", "O 0.90 6.89 23.41", "O 3.92 1.95 23.43", "Hf 2.37 0.33 23.63", "Hf 2.81 3.77 23.73", "O 1.26 2.16 23.92", "O 4.29 5.15 23.96", "O 1.70 4.85 25.08", "O 3.85 7.83 25.11", "Hf 0.22 6.23 25.32", "Hf 4.96 1.72 25.41", "O 1.33 0.11 25.62", "O 3.48 3.10 25.65", "O 0.89 2.80 26.77", "O 3.92 5.79 26.81", "Hf 2.37 4.17 27.00", "Hf 2.81 7.61 27.10", "O 1.26 6.00 27.30", "O 4.28 1.06 27.32", "O 1.68 0.72 28.46", "O 3.84 3.73 28.49", "Hf 0.22 2.12 28.68", "Hf 4.96 5.56 28.79", "O 1.32 3.94 28.99", "O 3.53 6.99 29.01", "O 0.96 6.55 30.14", "O 3.92 1.68 30.16", "Hf 2.38 0.07 30.37", "Hf 2.81 3.50 30.46", "O 1.27 1.90 30.66", "O 4.18 4.98 30.69", "O 1.56 4.44 31.91", "O 3.80 7.67 31.99", "Hf 0.19 5.97 32.08", "Hf 4.98 1.47 32.19", "O 1.24 7.79 32.25", "O 3.58 2.91 32.32", "O 4.13 5.17 33.51", "O 1.34 2.02 33.63", "Hf 2.46 3.99 33.69"]}, "run_times": ["search for the boundary's low forms, on the learned potential NEP89 (in LAMMPS) and the learned potential PET-MAD, 2 runs: 1,251 to 1,284 s each on 16 vCPUs (AMD EPYC).", "r²SCAN relaxation of the bulk, in our DFT code (12 atoms): 27 s on 16 vCPUs (AMD EPYC).", "r²SCAN relaxation of one form of the boundary, with single points of it and of the perfect crystal, in our DFT code, 3 runs (120 to 216 atoms): 116 to 270 s each on 16 vCPUs (AMD EPYC).", "r²SCAN relaxation of one form of the boundary, with single points of it and of the perfect crystal, in our DFT code (360 atoms): 313 s on 32 vCPUs (AMD EPYC).", "choice of the supercell (240 atoms): 1 s on 16 vCPUs (AMD EPYC).", "r²SCAN relaxation of the boundary's supercell, in our DFT code, 2 runs (240 atoms): 37 to 80 s each on 16 vCPUs (AMD EPYC).", "search for the weakest cut, on the learned potential PET-MAD, 2 runs (120 to 240 atoms): 202 to 445 s each on 16 vCPUs (AMD EPYC).", "r²SCAN relaxation and single point of the cleaved cell, in our DFT code (120 atoms): 656 s on 16 vCPUs (AMD EPYC).", "r²SCAN relaxation and single point of the cleaved cell, in our DFT code, 5 runs (60 to 480 atoms): 18 to 142 s each on one H100.", "r²SCAN single points of the bicrystal and the perfect crystal, in our DFT code, 2 runs (120 atoms): 254 to 308 s each on 16 vCPUs (AMD EPYC).", "HSE06 relaxation of the bulk, in our DFT code (12 atoms): 187 s on 16 vCPUs (AMD EPYC).", "HSE06 single points of the bicrystal and the perfect crystal, in our DFT code (120 atoms): 114 s on one H200.", "HSE06 single point of the cleaved cell, in our DFT code (240 atoms): 222 s on one H100.", "PBEsol relaxation of the bulk, in our DFT code (12 atoms): 27 s on 16 vCPUs (AMD EPYC).", "PBEsol single points of the bicrystal and the perfect crystal, in our DFT code (120 atoms): 110 s on 16 vCPUs (AMD EPYC).", "PBEsol single point of the cleaved cell, in our DFT code (240 atoms): 25 s on one H100.", "r²SCAN single points of the bicrystal and the perfect crystal, in our DFT code (360 atoms): 650 s on 32 vCPUs (AMD EPYC).", "search for the perfect crystal's weakest flat cut, on the learned potential PET-MAD (60 atoms): 101 s on 8 vCPUs (AMD EPYC).", "search for the weakest cut, on the learned potential PET-MAD (480 atoms): 576 s on 32 vCPUs (Intel Xeon)."]}